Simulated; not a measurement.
{"formula": "ThCoSiC", "space_group": "P4/nmm", "property": "plasma frequency and Fermi velocity", "method": {"name": "r²SCAN", "program": "The DFT code and BoltzTraP2 26.3.1", "known_error": "In our tests on 28 metals, its plasma frequencies missed the measured ones by 13% in the median and were mostly too high, most of all in the magnets Fe and FeSn, at 1.7 and 2.6 times the measured."}, "notes": ["BoltzTraP2 interpolated the bands from 168 irreducible k-points. The sums over the Fermi surface are at 300 K, without spin–orbit coupling. The plasma frequency is Drude's, unscreened. All electrons are taken to have one mean free path λ, which isn't calculated. Correlations that make electrons heavier are left out."], "structure": {"origin_choice": 2, "cell": {"a": 3.834, "c": 8.273}, "sites": [["Th", "2c", 0.25, 0.25, 0.3341], ["Co", "2a", 0.75, 0.25, 0], ["Si", "2c", 0.25, 0.25, 0.8579], ["C", "2c", 0.25, 0.25, 0.6324]], "relaxed_in": "r²SCAN", "starting_structure": "a calculated one from the Alexandria database"}, "values": {"plasma_frequency_eV": 4.0, "rms_fermi_velocity_1e5_m_per_s": 4.76, "resistivity_times_mean_free_path_1e-16_ohm_m2": 14.9, "lowest_plasma_frequency_eV": 3.3, "highest_plasma_frequency_eV": 5.12, "resistivity_times_mean_free_path_along_best_axis_1e-16_ohm_m2": 9.32, "resistivity_times_mean_free_path_along_worst_axis_1e-16_ohm_m2": 21.4}, "ground_state": {"method": "r²SCAN", "program": "dft", "energy_above_hull_meV_per_atom": 0, "magnetic_order": "none"}, "notes_on_the_results": {"notes": ["The plasma frequency is 3.30 eV in the ab plane and 5.12 along c, with a root mean square of 4.00. On their own k-mesh, these sums have 0.41 states per eV and atom at the Fermi level.", "The resistivity times λ is 21.4 × 10⁻¹⁶ Ω m² in the ab plane and 9.32 along c, with a harmonic mean of 14.9."]}, "run_times": {"this_property": ["r²SCAN single point with band energies, 2 runs (8 atoms, 384 k-points): 8 s (bands at 72 k-points) and 9 s (bands at 168 k-points) on 4 vCPUs (AMD EPYC).", "r²SCAN single point with band energies (8 atoms, 384 k-points, bands at 320 k-points): 6 s on 16 vCPUs (AMD EPYC).", "BoltzTraP2, band interpolation and Boltzmann transport, 2 runs (8 atoms, 4 bands): 4 s (72 irreducible k-points) and 4 s (168 irreducible k-points) on 4 vCPUs (AMD EPYC).", "Together these used 3.3 vCPU-minutes."]}}